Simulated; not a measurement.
{"formula": "Sc4NiRu2", "space_group": "R-3m", "property": "electric field gradients and quadrupole couplings", "method": {"name": "r²SCAN", "program": "our DFT code", "known_error": "In our tests on 74 crystals, 83 quadrupole couplings of various elements lay typically 10% from the measured ones, and within 25% four times in five, though small ones can be far off."}, "notes": ["The gradients are for atoms at rest. Vzz is the tensor's principal value of largest size. A coupling is the size of eQVzz/h, for the isotope's tabulated quadrupole moment Q (Stone, IAEA, INDC(NDS)-0833, 2021). A site's number counts its element's sites in the structure's order.", "The gradient at Ni is less sure than the known error says. In our repeats of gradients over 0.3 × 10²¹ V/m² that passed our other checks, our DFT code's and VASP's sizes differed by over a quarter at 17 of 48 sites of Ni and 12 of 44 of Ir, against 4% of all others."], "caution": "Some of these results are doubtful; see the notes after them.", "values": {"sites": {"Sc1": {"Vzz_1e21_V_per_m2": -1.72, "asymmetry": 0.0, "Vzz_axis": "along c (along its bonds to Ni and Ru)", "isotope": "45Sc", "quadrupole_coupling_size_MHz": 9.13, "highest_NQR_line_MHz": 1.96}, "Sc2": {"Vzz_1e21_V_per_m2": 1.47, "asymmetry": 0.0, "Vzz_axis": "along c (towards a neighbouring Ru)", "isotope": "45Sc", "quadrupole_coupling_size_MHz": 7.81, "highest_NQR_line_MHz": 1.67}, "Ni": {"Vzz_1e21_V_per_m2": 0.2, "asymmetry": 0.0, "isotope": "61Ni", "quadrupole_coupling_size_MHz": 0.786, "highest_NQR_line_MHz": 0.393}, "Ru": {"Vzz_1e21_V_per_m2": -0.66, "asymmetry": 0.0, "isotope": "101Ru", "quadrupole_coupling_size_MHz": 7.31, "highest_NQR_line_MHz": 2.19}}}, "structure": {"cell": {"a": 4.477, "c": 21.89}, "sites": [["Sc", "6c", 0, 0, 0.1267], ["Sc", "6c", 0, 0, 0.3774], ["Ni", "3a", 0, 0, 0], ["Ru", "6c", 0, 0, 0.2535]], "relaxed_in": "r²SCAN", "starting_structure": "a calculated one from the Alexandria database"}, "ground_state": {"method": "r²SCAN", "program": "our DFT code", "energy_above_hull_meV_per_atom": 107, "magnetic_order": "none"}, "notes_on_the_results": {"notes": ["At Ni and Ru, a coarser mesh of k-points may change the gradient by up to a quarter, or by 0.04 × 10²¹ V/m² where it is small."]}, "run_times": {"this_property": ["Our DFT code, r²SCAN single point with electric field gradients (7 atoms, 2,916 k-points): 28 s on 16 vCPUs (Intel Xeon).", "Our DFT code, r²SCAN single point with electric field gradients (7 atoms, 1,372 k-points): 53 s on 4 vCPUs (Intel Xeon).", "Together these used 11 vCPU-minutes."]}}